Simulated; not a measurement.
{"formula": "Mg2NbN3", "space_group": "C2/c", "property": "point defect", "of": {"defect": "W on Nb's site"}, "method": {"name": "HSE06 supercell at one k-point, with the atoms held where r²SCAN left them after a search in PBEsol, and corrected for its size", "program": "VASP 6.6.1, with our DFT code for the band gap and the permittivities, and pydefect 0.10.1 for the correction"}, "notes": ["Charges from +1 to −1 were calculated, in a supercell of 72 atoms whose images lie 9.5 Å apart. There, at one mean-value k-point, away from Γ, VASP relaxed eleven defect structures with PBEsol, and then, with r²SCAN, the best at each charge that the defect held. A relaxation stops, often at its first step in the second functional, once it is predicted to gain under 4 meV more in the first or 8 meV in the second, and that gain is counted. One that runs out of steps may have up to 50 meV left. The size correction (after Kumagai and Oba) uses a static permittivity of 11 to 76 by axis.", "Only the nearest neighbours are listed, so longer bonds may be left out.", "Spin–orbit coupling is left out, though it is strong in the 5d shell of W, so any level or spin that involves that shell is less sure.", "The remaining notes are on the crystal's structure and ground state.", "The gap in r²SCAN is typically 20 to 30% too narrow, by our tests."], "caution": "Some of these results are doubtful; see the notes after them.", "structure": {"cell": {"a": 9.485, "b": 6.153, "c": 5.7, "beta": 117.83}, "sites": [["Mg", "8f", 0.1649, 0.0806, 0.0772], ["Nb", "4e", 0, 0.4106, 0.25], ["N", "4e", 0, 0.0995, 0.25], ["N", "8f", 0.1563, 0.4303, 0.0736]], "relaxed_in": "r²SCAN", "starting_structure": "a calculated one from the Materials Project"}, "values": {"host_band_gap_eV": 2.31, "stable_charges": [1, 0], "further_charges_may_be_stable": true, "transition_levels": [{"charges": "+1/0", "above_valence_band_eV": 1.98, "below_conduction_band_eV": 0.33}]}, "ground_state": {"method": "r²SCAN", "program": "our DFT code", "energy_above_hull_meV_per_atom": 0, "magnetic_order": "none"}, "notes_on_the_results": {"notes": ["VASP then ran HSE06 on two of the defect's structures and on the perfect cell, with the atoms held. Those are the states that were stable in r²SCAN or might become so, with any other spin that lay lowest in PBEsol but that neither of the two could hold, and the hybrid hasn't tested any other charge. The valence-band top is the perfect cell's highest level, moved by r²SCAN's step from its k-point to the true top, and the gap of 2.3 eV is HSE06's by our DFT code.", "As the Fermi level rises through the gap, the defect's charge goes from +1 to 0. (+1/0) lies 1.98 eV above the valence-band top and 0.33 eV below the conduction-band bottom. No negative state was found to be stable in the gap (but no starting structure put a second electron into the first one's distortion).", "Counting from the valence-band top, the study from r²SCAN's energies, in the same gap, has (+1/0) at 2.00 eV. That study's energy at a charge of 0 isn't plain r²SCAN's, whose self-interaction tends to spread a carrier. The trapped electron's energy is taken from its orbital, as calculated in the same structure without that carrier. Not all of that study's levels are settled.", "At a charge of +1, it has 5 N at 1.85 to 2.10 Å, where Nb had 5 N at 1.91 to 2.15 Å. At a charge of 0, with one unpaired electron and 59% of the atoms' spin on one W, it has 5 N at 1.85 to 2.14 Å, where Nb had 5 N at 1.91 to 2.15 Å.", "With self-interaction taken out, the study in r²SCAN traps an electron 0.31 eV from the conduction-band bottom, at a charge of 0. Methods can differ by half an eV or more on such a carrier, even on one structure.", "Where W has a partly filled d or f shell, its levels are less sure, since its structures and spins come from semilocal functionals, and a hybrid too can misplace such a shell. At a charge of −1 the extra electrons spread widely from each of the search's usual starting structures that settled in PBEsol, whose conduction band lies too low. So four distorted starting structures were relaxed again at a k-point where that band lies 0.45 eV higher. None gave a settled structure with those electrons localised in the gap. A DX centre isn't ruled out."], "on_the_method": {"known_error": "Twenty donors' levels were 0.13 eV from measured ones on average, but the eight deeper than 0.1 eV were 0.3 off and the worst 1.2."}}, "run_times": {"this_property": ["Our DFT code, r²SCAN single point (12 atoms, 60 k-points): 6 s on 4 vCPUs (Intel Xeon 6975P-C).", "Our DFT code, HSE06 single point with band energies (12 atoms, 60 k-points, bands at 5 k-points): 46 s on 16 vCPUs (AMD EPYC).", "Our DFT code, r²SCAN single point with band energies (12 atoms, 5×5×5 k-mesh, bands at 4 k-points): 9 s on 4 vCPUs (AMD EPYC).", "Our DFT code, r²SCAN DFPT Γ-point phonons, permittivity and Born charges with their ground state (12 atoms, 105 k-points, further k-points of its own for the field's response): 44 s on 16 vCPUs (Intel Xeon).", "pydefect, finite-size charge corrections, 19 runs: 2 to 4 s each on 4 vCPUs (AMD EPYC), summing to 58 s.", "Its runs, timed or not, include those on the perfect crystal, and the semilocal search for the defect's structures."]}}